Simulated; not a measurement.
{"formula": "La2Ni5Ga4", "space_group": "Fmmm", "property": "Bader charges", "method": {"name": "r²SCAN, with Bader's analysis of the density", "program": "our DFT code", "known_error": "In our tests on over 100 crystals, our DFT code's and VASP's mean charges of an element differed by 0.01 e in the median, and by about 0.3 e at most, in perchlorates, where our DFT code's match a calculation with all the electrons."}, "notes": ["Sites are numbered by element in the order of the structure's list, and are given only where an element's atoms differ by 0.05 e or more.", "A Bader charge is not an oxidation state: in a salt it's usually smaller, and in an alloy it also counts how the atoms share the space.", "Our own script averages the atoms' charges, and gives any maximum of the density on a bond between two like atoms of a non-metal or metalloid to those atoms.", "Electrons between the atoms, as in an electride, count as an atom's unless the density has a maximum there."], "caution": "The crystal's structure or ground state is in some doubt; see the notes after the results.", "structure": {"cell": {"a": 5.416, "b": 9.463, "c": 14.42}, "sites": [["La", "8i", 0, 0, 0.363], ["Ni", "4a", 0, 0, 0], ["Ni", "8e", 0.25, 0.25, 0], ["Ni", "8f", 0.25, 0.25, 0.25], ["Ga", "16m", 0, 0.1619, 0.1267]], "relaxed_in": "r²SCAN", "starting_structure": "a calculated one from the Alexandria database"}, "values": {"mean_charges_e": {"La": 1.49, "Ni": -0.53, "Ga": -0.08}, "charges_of_unlike_sites_e": {"Ni1": -0.51, "Ni2": -0.47, "Ni3": -0.61}, "mean_basin_volumes_Å3": {"La": 21.8, "Ni": 15.6, "Ga": 15.8}}, "ground_state": {"method": "r²SCAN", "program": "our DFT code", "energy_above_hull_meV_per_atom": 39, "magnetic_order": "ferromagnetic", "kind_of_order_is_decided_in_this_method": false}, "notes_on_the_results": {"notes": ["The remaining notes are on the crystal's structure and ground state.", "The magnetic order is undecided, since the lowest states are too close to rank with confidence. DFT often gives a metal weak moments that the real one lacks, so this one's may not be real."]}, "run_times": {"this_property": ["Our DFT code, r²SCAN single point with Bader charges (11 atoms, 480 k-points, spin-polarised): 59 s on 16 vCPUs (AMD EPYC)."]}}